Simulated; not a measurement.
{"series": "Responses to fields and strains: Fluorite oxides with 4 Ce on cation sites, in a cell of 32 formula units, as a (111) film at -2% strain", "what_changes": "the host", "about": "These values are gathered from the members' own records, and the series may have further members that aren't given here. A pair of members is compared in the methods that have both. The methods disagree on it if two put it in opposite orders, each by more than any stated margin, and it's otherwise too close to tell if one is within that margin. Signs are counted likewise. A percentage is null where the mean size is within the margin. Agreement between methods doesn't show that they're right.", "quantities": [{"quantity": "the polar phase's static permittivity normal to the film", "methods_and_checks": ["DFT, for one domain at 0 K, from structures that the learned potential PET-MAD proposed. Each functional has its own relaxations. Against measurements, the static permittivity of stress-free cells in r²SCAN+rVV10 had errors of −31 to +145% (8 values) in HfO2 and its alloys and −11 to +27% (6 values) in ZrO2 and its alloys."], "members": [{"member": "Hf0.5Zr0.5O2", "r²SCAN+rVV10": 26.1, "r²SCAN": 27.1, "PBEsol": 27.7, "LDA": 26.1}, {"member": "HfO2", "r²SCAN+rVV10": 24.1, "r²SCAN": 25.0, "PBEsol": 25.7, "LDA": 24.3}, {"member": "ZrO2", "r²SCAN+rVV10": 28.4, "r²SCAN": 29.5, "PBEsol": 30.1, "LDA": 28.7}], "agreement": {"margin": 0.3, "all methods": {"on_each_member's_sign": {"agree": 3, "disagree": 0}, "on_each_pair's_order": {"agree": 3, "disagree": 0}}, "r²SCAN against r²SCAN+rVV10": {"on_each_member's_sign": {"agree": 3, "disagree": 0}, "on_each_pair's_order": {"agree": 3, "disagree": 0}, "mean_difference": 1.0, "mean_absolute_difference_as_percent_of_the_mean_size": 3.8, "mean_absolute_difference_in_changes_between_members_as_percent_of_their_mean_size": 4.7}, "PBEsol against r²SCAN+rVV10": {"on_each_member's_sign": {"agree": 3, "disagree": 0}, "on_each_pair's_order": {"agree": 3, "disagree": 0}, "mean_difference": 1.63, "mean_absolute_difference_as_percent_of_the_mean_size": 6.2, "mean_absolute_difference_in_changes_between_members_as_percent_of_their_mean_size": 2.3}, "LDA against r²SCAN+rVV10": {"on_each_member's_sign": {"agree": 3, "disagree": 0}, "on_each_pair's_order": {"agree": 3, "disagree": 0}, "mean_difference": 0.167, "mean_absolute_difference_as_percent_of_the_mean_size": 0.6, "mean_absolute_difference_in_changes_between_members_as_percent_of_their_mean_size": 7.0}}}, {"quantity": "the polar phase's e33, in C/m²", "methods_and_checks": ["DFT, for one domain at 0 K, from structures that the learned potential PET-MAD proposed. Each functional has its own relaxations. Signs are for an axis along the polarisation, as counted from the fluorite structure. This quantity wasn't checked against measurements in HfO2 or ZrO2."], "members": [{"member": "Hf0.5Zr0.5O2", "r²SCAN+rVV10": -2.04, "r²SCAN": -1.76, "PBEsol": -1.9, "LDA": -2.2}, {"member": "HfO2", "r²SCAN+rVV10": -1.89, "r²SCAN": -1.66, "PBEsol": -1.77, "LDA": -1.98}, {"member": "ZrO2", "r²SCAN+rVV10": -2.42, "r²SCAN": -2.05, "PBEsol": -2.25, "LDA": -2.88}], "agreement": {"margin": 0.015, "all methods": {"on_each_member's_sign": {"agree": 3, "disagree": 0}, "on_each_pair's_order": {"agree": 3, "disagree": 0}}, "r²SCAN against r²SCAN+rVV10": {"on_each_member's_sign": {"agree": 3, "disagree": 0}, "on_each_pair's_order": {"agree": 3, "disagree": 0}, "mean_difference": 0.293, "mean_absolute_difference_as_percent_of_the_mean_size": 13.9, "mean_absolute_difference_in_changes_between_members_as_percent_of_their_mean_size": 26.4}, "PBEsol against r²SCAN+rVV10": {"on_each_member's_sign": {"agree": 3, "disagree": 0}, "on_each_pair's_order": {"agree": 3, "disagree": 0}, "mean_difference": 0.143, "mean_absolute_difference_as_percent_of_the_mean_size": 6.8, "mean_absolute_difference_in_changes_between_members_as_percent_of_their_mean_size": 9.4}, "LDA against r²SCAN+rVV10": {"on_each_member's_sign": {"agree": 3, "disagree": 0}, "on_each_pair's_order": {"agree": 3, "disagree": 0}, "mean_difference": -0.237, "mean_absolute_difference_as_percent_of_the_mean_size": 11.2, "mean_absolute_difference_in_changes_between_members_as_percent_of_their_mean_size": 69.8}}}, {"quantity": "the polar phase's d33 with its plane clamped, in pm/V", "methods_and_checks": ["DFT, for one domain at 0 K, from structures that the learned potential PET-MAD proposed. Each functional has its own relaxations. Signs are for an axis along the polarisation, as counted from the fluorite structure. This quantity wasn't checked against measurements in HfO2 or ZrO2."], "members": [{"member": "Hf0.5Zr0.5O2", "r²SCAN+rVV10": -4.09, "r²SCAN": -4.73, "PBEsol": -3.99, "LDA": -3.35}, {"member": "HfO2", "r²SCAN+rVV10": -3.36, "r²SCAN": -3.96, "PBEsol": -3.36, "LDA": -2.69}, {"member": "ZrO2", "r²SCAN+rVV10": -4.89, "r²SCAN": -5.51, "PBEsol": -4.74, "LDA": -4.54}], "agreement": {"margin": 0.05, "all methods": {"on_each_member's_sign": {"agree": 3, "disagree": 0}, "on_each_pair's_order": {"agree": 3, "disagree": 0}}, "r²SCAN against r²SCAN+rVV10": {"on_each_member's_sign": {"agree": 3, "disagree": 0}, "on_each_pair's_order": {"agree": 3, "disagree": 0}, "mean_difference": -0.62, "mean_absolute_difference_as_percent_of_the_mean_size": 15.1, "mean_absolute_difference_in_changes_between_members_as_percent_of_their_mean_size": 2.6}, "PBEsol against r²SCAN+rVV10": {"on_each_member's_sign": {"agree": 3, "disagree": 0}, "on_each_pair's_order": {"agree": 3, "disagree": 0}, "mean_difference": 0.0833, "mean_absolute_difference_as_percent_of_the_mean_size": 2.0, "mean_absolute_difference_in_changes_between_members_as_percent_of_their_mean_size": 9.8}, "LDA against r²SCAN+rVV10": {"on_each_member's_sign": {"agree": 3, "disagree": 0}, "on_each_pair's_order": {"agree": 3, "disagree": 0}, "mean_difference": 0.587, "mean_absolute_difference_as_percent_of_the_mean_size": 14.3, "mean_absolute_difference_in_changes_between_members_as_percent_of_their_mean_size": 25.5}}}, {"quantity": "the tetragonal phase's static permittivity normal to the film, with its fourfold axis at about 55° to the film's normal", "methods_and_checks": ["DFT, for one domain at 0 K, from structures that the learned potential PET-MAD proposed. Each functional has its own relaxations. Against measurements, the static permittivity of stress-free cells in r²SCAN+rVV10 had errors of −31 to +145% (8 values) in HfO2 and its alloys and −11 to +27% (6 values) in ZrO2 and its alloys."], "members": [{"member": "Hf0.5Zr0.5O2", "note": "In r²SCAN+rVV10, r²SCAN and PBEsol the tetragonal cell has distorted with the cell's own period, and only 25 to 61% of the Hf and Zr that could have eight bonds keep them. That can halve its permittivity. The other methods are in a less distorted form.", "r²SCAN+rVV10": 52.0, "r²SCAN": 32.1, "PBEsol": 42.5, "LDA": 62.5}, {"member": "HfO2", "note": "In every method the tetragonal cell has distorted with the cell's own period, and only 7 to 54% of the Hf and Zr that could have eight bonds keep them. That can halve its permittivity.", "r²SCAN+rVV10": 23.6, "r²SCAN": 21.8, "PBEsol": 22.8, "LDA": 36.1}, {"member": "ZrO2", "r²SCAN+rVV10": 59.5, "r²SCAN": 64.5, "PBEsol": 62.8, "LDA": 44.5}], "agreement": {"margin": 0.4, "all methods": {"on_each_member's_sign": {"agree": 3, "disagree": 0}, "on_each_pair's_order": {"agree": 2, "disagree": 1}}, "r²SCAN against r²SCAN+rVV10": {"on_each_member's_sign": {"agree": 3, "disagree": 0}, "on_each_pair's_order": {"agree": 3, "disagree": 0}, "mean_difference": -5.57, "mean_absolute_difference_as_percent_of_the_mean_size": 19.8, "mean_absolute_difference_in_changes_between_members_as_percent_of_their_mean_size": 69.4}, "PBEsol against r²SCAN+rVV10": {"on_each_member's_sign": {"agree": 3, "disagree": 0}, "on_each_pair's_order": {"agree": 3, "disagree": 0}, "mean_difference": -2.33, "mean_absolute_difference_as_percent_of_the_mean_size": 10.1, "mean_absolute_difference_in_changes_between_members_as_percent_of_their_mean_size": 35.7}, "LDA against r²SCAN+rVV10": {"on_each_member's_sign": {"agree": 3, "disagree": 0}, "on_each_pair's_order": {"agree": 2, "disagree": 1}, "mean_difference": 2.67, "mean_absolute_difference_as_percent_of_the_mean_size": 28.1, "mean_absolute_difference_in_changes_between_members_as_percent_of_their_mean_size": 76.6}}}]}